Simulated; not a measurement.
{"material": "amorphous SiO₂/largely crystalline HfO₂ with an oxide layer of 50% Lu and 50% Nb", "family": "dipole layers between amorphous silica and largely crystalline hafnia", "design": {"dopant": "Nb", "codopant": "Lu", "share": 50}, "added_cations_1e14_per_cm2": {"Lu": 3.63, "Nb": 3.63}, "method": "Learned potentials made this structure. NEP89 quenched the two films, and PET-MAD relaxed them, and then, with every mass set to 25 u, melted the middle of the stack at 5000 K, held it at 3200 K for 4.5 ps, cooled it to 1400 K in 9 ps and then to 100 K, and relaxed it. r²SCAN at 500 eV (PAW, Γ point, dipole correction) then relaxed it for up to 12 steps, towards 0.12 eV/Å. Atoms tagged 0 stayed where the potentials put them, and those tagged 2 moved as one body. The undoped stacks' and crystalline oxides' values were calculated beforehand in the DFT code, with the same PAW files. A threshold shift is the vacuum step of a blank, which is the same stack with a layer of HfO₂, less this stack's.", "check_against_measurements": "This method missed its check: for six elements, differences between mean shifts were 0.32 V off, where 0.25 was allowed and predicting no change gives 0.44. That supports a large change's direction, and not its size. The other quantities are unchecked. No measured shift was compared for Lu. No measured shift was compared for Nb.", "limits": "There is no silicon channel, gate metal or fixed charge, and the layer was put at the interface by hand. The potentials have no explicit long-range electrostatics. PET-MAD's energies favour large dipoles more than r²SCAN's do, so it probably exaggerates differences between layers. The slab's free faces can set its gap. The melt's height is fixed by an assumed volume for each oxide, which the added thickness mostly repeats.", "note": "This is one small glass. Its step scatters from glass to glass by 0.6 to 1.2 V, depending on the layer, so only the mean of many is a prediction. A state's shares are as the DFT code divides it among the atoms, and another division would give other shares.", "zero_of_the_shifts": "The blank only adds HfO₂ to HfO₂, which should shift nothing, yet its vacuum step lies 0.26 ± 0.05 V from that of the stack with no layer, for an unknown cause. So the zero of these shifts is unsure by about that much, and those from the blank were mostly more negative than the measured ones.", "threshold_shift_of_all_cells_V": {"mean": 0.104, "standard_error": 0.074, "cells": 128, "mean_from_the_stack_with_no_layer": 0.369}, "r2SCAN": {"vacuum_step_hafnia_less_silica_eV": -1.601, "slab_gap_eV": 3.827, "highest_filled_state_shares": {"O": 0.95, "Si": 0.0, "Hf": 0.05, "Lu": 0.0, "Nb": 0.0}, "lowest_empty_state_shares": {"O": 0.34, "Si": 0.01, "Hf": 0.06, "Lu": 0.03, "Nb": 0.57}, "threshold_shift_V": 0.14, "largest_force_left_eV_per_angstrom": 0.083, "dopants": {"Lu": {"effective_coordination_number": 5.35, "oxygen_bond_angstrom": 2.193, "share_of_its_oxygens_on_Si": 0.35, "share_of_its_oxygens_on_Hf": 0.55}, "Nb": {"effective_coordination_number": 3.91, "oxygen_bond_angstrom": 1.859, "share_of_its_oxygens_on_Si": 0.29, "share_of_its_oxygens_on_Hf": 0.53}}, "Si_O_Si_bridges": 42, "oxygens_on_one_Si": 12, "O_O_bonds": 0}, "structure_from_the_learned_potentials": {"cell_angstrom": [10.5, 10.5, 30.0], "elements": "O Si O O O O O O O O O O O Si Si Si O O Si Si O O O O Si Si O Si Si O Si O Si O O O O Si O Si Si O O O Si O O O O O Si O O O O O O O Si O Si O Si O O Si Si Si Si O O O Hf O O Hf Hf O O O O O O O O O O O O Hf O O O Hf O Hf O O O O O O Hf O Hf O O Hf Hf Hf O O Hf O O O Hf Hf O O O O Hf O Hf Hf O Hf O Hf O Hf O O Hf Hf O O O Hf O O O Hf O O O O O O Lu O O O Nb O O O O Lu O Lu Nb O O Nb Lu Nb", "tags": "011001110001000011001101111100011001001110000010100101100001111000110011111211222221112122211112112122211122112122221122112121221122211222111212111111111111111111111111", "positions_angstrom": [[9.02, 7.674, 6.356], [7.937, 6.336, 15.828], [2.968, 6.067, 11.127], [6.569, 7.898, 8.966], [5.704, 0.952, 8.008], [4.286, 8.25, 10.842], [6.702, 9.5, 12.834], [1.917, 2.021, 9.864], [7.184, 9.766, 6.418], [5.627, 4.313, 5.79], [6.888, 3.154, 7.675], [4.847, 3.257, 12.665], [9.786, 10.264, 6.316], [10.114, 6.482, 6.694], [3.222, 9.884, 6.636], [6.782, 3.162, 6.046], [9.623, 6.036, 12.801], [5.582, 7.643, 14.992], [4.653, 4.762, 7.056], [9.652, 3.538, 6.33], [5.561, 5.97, 10.554], [0.561, 6.786, 10.701], [3.261, 10.345, 8.188], [5.674, 2.731, 10.078], [4.408, 6.736, 11.347], [1.843, 6.154, 9.943], [2.333, 10.022, 10.587], [9.901, 7.279, 11.73], [9.175, 4.836, 8.952], [6.327, 1.685, 5.556], [5.993, 0.391, 6.484], [7.238, 10.026, 10.393], [3.614, 9.575, 11.518], [0.166, 2.249, 6.189], [3.303, 5.57, 6.631], [4.455, 5.02, 14.717], [5.41, 5.811, 8.022], [2.508, 6.942, 7.048], [4.792, 0.187, 11.31], [6.117, 2.955, 11.647], [7.83, 8.713, 9.679], [2.224, 7.022, 8.641], [3.272, 8.268, 6.556], [9.987, 6.098, 8.286], [8.67, 9.215, 6.846], [1.891, 0.118, 6.015], [8.65, 7.799, 10.775], [4.352, 3.371, 7.892], [6.821, 1.534, 12.092], [10.084, 5.055, 5.884], [0.534, 0.724, 6.718], [9.999, 4.011, 10.167], [1.067, 7.062, 6.337], [3.329, 9.328, 13.053], [7.204, 4.083, 11.845], [8.748, 9.251, 8.468], [8.274, 3.358, 5.475], [9.363, 3.619, 7.914], [5.638, 2.512, 8.481], [4.952, 2.55, 15.312], [6.371, 0.073, 11.623], [4.951, 6.617, 12.842], [4.331, 3.455, 14.203], [4.597, 10.316, 5.916], [0.81, 0.624, 8.348], [6.348, 6.304, 9.221], [1.111, 3.425, 10.17], [5.451, 6.2, 14.296], [2.168, 0.381, 9.238], [7.698, 5.417, 9.216], [10.343, 8.351, 12.859], [1.789, 4.641, 9.339], [0.201, 8.093, 18.532], [9.969, 6.195, 19.161], [7.016, 8.817, 20.83], [1.906, 0.801, 24.093], [2.074, 10.123, 20.47], [2.707, 3.181, 14.225], [3.654, 7.2, 24.524], [3.654, 10.007, 24.465], [7.153, 10.009, 24.473], [7.156, 1.95, 24.523], [3.655, 4.758, 24.47], [1.948, 6.486, 18.642], [4.72, 1.01, 18.638], [4.889, 6.392, 19.296], [8.895, 4.804, 22.517], [1.4, 8.754, 15.037], [8.904, 7.526, 22.709], [8.904, 0.804, 24.095], [5.403, 10.052, 22.511], [7.27, 6.62, 17.24], [5.502, 3.429, 18.9], [5.238, 10.211, 20.3], [0.145, 9.171, 20.662], [1.905, 6.052, 24.097], [2.106, 9.018, 18.762], [7.204, 3.616, 20.892], [8.894, 10.053, 22.511], [0.089, 9.932, 17.462], [7.153, 4.76, 24.478], [5.404, 4.804, 22.516], [5.406, 0.803, 24.097], [7.433, 1.626, 17.279], [5.504, 4.794, 20.395], [3.644, 0.928, 20.84], [3.655, 1.948, 24.523], [0.156, 3.389, 22.997], [8.992, 1.894, 15.856], [0.195, 2.586, 19.031], [1.902, 4.8, 22.515], [7.822, 2.862, 14.788], [3.657, 8.638, 22.994], [1.906, 2.274, 22.706], [5.405, 7.525, 22.712], [1.902, 10.049, 22.51], [10.488, 7.268, 14.596], [8.978, 4.964, 20.41], [0.153, 10.008, 24.463], [0.156, 7.2, 24.523], [1.951, 3.622, 18.498], [1.654, 1.242, 19.37], [0.156, 8.637, 22.993], [9.259, 1.2, 19.467], [7.155, 3.394, 23.0], [8.691, 10.032, 20.387], [7.156, 7.202, 24.525], [3.656, 3.389, 22.997], [10.492, 3.59, 20.799], [7.317, 2.372, 19.132], [0.157, 1.949, 24.522], [8.904, 6.054, 24.1], [5.407, 2.276, 22.711], [7.236, 6.084, 20.291], [6.875, 7.575, 19.005], [5.406, 6.053, 24.101], [8.905, 2.277, 22.709], [0.154, 4.758, 24.468], [3.661, 8.8, 20.796], [3.44, 2.462, 19.378], [3.809, 3.72, 20.86], [1.905, 7.523, 22.708], [8.21, 0.012, 15.157], [7.154, 8.643, 22.997], [10.29, 3.376, 14.039], [3.021, 0.16, 16.189], [0.225, 7.252, 16.748], [5.584, 9.999, 15.447], [3.637, 7.602, 16.83], [6.976, 5.633, 14.63], [3.712, 8.883, 15.048], [1.378, 5.823, 14.446], [0.216, 1.004, 15.06], [8.374, 7.769, 15.08], [1.178, 10.329, 16.03], [1.429, 3.738, 11.742], [10.303, 2.972, 17.049], [6.963, 0.797, 20.344], [5.372, 8.884, 18.717], [5.389, 1.162, 16.655], [8.762, 3.772, 18.837], [8.396, 4.335, 13.472], [7.072, 9.243, 14.635], [8.667, 8.649, 18.869], [9.307, 5.498, 15.656], [3.458, 7.549, 18.592], [0.478, 5.189, 17.42], [1.297, 4.16, 13.534]]}, "structure_after_r2SCAN": {"cell_angstrom": [10.5, 10.5, 30.0], "elements": "O Si O O O O O O O O O O O Si Si Si O O Si Si O O O O Si Si O Si Si O Si O Si O O O O Si O Si Si O O O Si O O O O O Si O O O O O O O Si O Si O Si O O Si Si Si Si O O O Hf O O Hf Hf O O O O O O O O O O O O Hf O O O Hf O Hf O O O O O O Hf O Hf O O Hf Hf Hf O O Hf O O O Hf Hf O O O O Hf O Hf Hf O Hf O Hf O Hf O O Hf Hf O O O Hf O O O Hf O O O O O O Lu O O O Nb O O O O Lu O Lu Nb O O Nb Lu Nb", "tags": "011001110001000011001101111100011001001110000010100101100001111000110011111211222221112122211112112122211122112122221122112121221122211222111212111111111111111111111111", "positions_angstrom": [[9.02, 7.674, 6.356], [7.648, 6.332, 15.839], [2.933, 6.109, 11.125], [6.569, 7.898, 8.966], [5.704, 0.952, 8.008], [4.281, 8.266, 10.807], [6.581, 9.453, 12.807], [1.923, 2.021, 9.876], [7.184, 9.766, 6.418], [5.627, 4.313, 5.79], [6.888, 3.154, 7.675], [4.733, 3.201, 12.65], [9.786, 10.264, 6.316], [10.114, 6.482, 6.694], [3.222, 9.884, 6.636], [6.782, 3.162, 6.046], [9.454, 6.087, 12.792], [5.237, 7.601, 15.062], [4.653, 4.762, 7.056], [9.652, 3.538, 6.33], [5.54, 5.969, 10.54], [0.512, 6.766, 10.715], [3.261, 10.345, 8.188], [5.642, 2.711, 10.08], [4.389, 6.752, 11.314], [1.809, 6.162, 9.94], [2.27, 9.987, 10.564], [9.836, 7.293, 11.719], [9.175, 4.836, 8.952], [6.327, 1.685, 5.556], [5.993, 0.391, 6.484], [7.155, 10.039, 10.375], [3.535, 9.537, 11.506], [0.166, 2.249, 6.189], [3.303, 5.57, 6.631], [4.151, 5.015, 14.587], [5.41, 5.811, 8.022], [2.508, 6.942, 7.048], [4.687, 0.183, 11.362], [6.036, 2.925, 11.664], [7.8, 8.742, 9.669], [2.224, 7.022, 8.641], [3.272, 8.268, 6.556], [9.987, 6.098, 8.286], [8.67, 9.215, 6.846], [1.891, 0.118, 6.015], [8.612, 7.836, 10.763], [4.352, 3.371, 7.892], [6.734, 1.505, 12.108], [10.084, 5.055, 5.884], [0.534, 0.724, 6.718], [10.008, 4.006, 10.161], [1.067, 7.062, 6.337], [3.159, 9.209, 13.008], [7.102, 4.065, 11.896], [8.748, 9.251, 8.468], [8.274, 3.358, 5.475], [9.363, 3.619, 7.914], [5.638, 2.512, 8.481], [4.846, 2.594, 15.318], [6.279, 0.055, 11.614], [4.936, 6.642, 12.805], [4.168, 3.411, 14.166], [4.597, 10.316, 5.916], [0.81, 0.624, 8.348], [6.348, 6.304, 9.221], [1.125, 3.435, 10.172], [5.209, 6.184, 14.297], [2.168, 0.381, 9.238], [7.698, 5.417, 9.216], [10.278, 8.358, 12.852], [1.784, 4.653, 9.324], [-0.326, 8.072, 18.527], [9.456, 6.103, 19.074], [6.432, 8.851, 20.79], [1.318, 0.862, 24.067], [1.511, 10.186, 20.421], [2.554, 3.074, 14.217], [3.068, 7.26, 24.498], [3.067, 10.067, 24.439], [6.566, 10.069, 24.447], [6.569, 2.011, 24.497], [3.068, 4.818, 24.444], [1.443, 6.601, 18.754], [4.5, 1.236, 18.74], [4.375, 6.546, 19.333], [8.308, 4.864, 22.491], [1.06, 8.857, 15.107], [8.317, 7.586, 22.683], [8.317, 0.864, 24.069], [4.816, 10.112, 22.486], [6.936, 6.652, 17.231], [4.877, 3.654, 18.847], [4.739, 10.265, 20.295], [-0.384, 9.183, 20.652], [1.318, 6.112, 24.071], [1.579, 9.14, 18.663], [6.553, 3.662, 20.878], [8.307, 10.113, 22.485], [-0.486, 9.903, 17.463], [6.566, 4.82, 24.452], [4.817, 4.864, 22.49], [4.819, 0.863, 24.071], [6.865, 1.58, 17.298], [4.936, 4.913, 20.395], [3.099, 0.968, 20.747], [3.068, 2.008, 24.497], [-0.431, 3.449, 22.971], [8.533, 1.782, 16.059], [-0.39, 2.605, 19.061], [1.316, 4.86, 22.489], [7.709, 2.807, 14.788], [3.07, 8.698, 22.968], [1.319, 2.334, 22.68], [4.818, 7.585, 22.686], [1.315, 10.109, 22.484], [10.24, 7.283, 14.586], [8.381, 4.949, 20.334], [-0.434, 10.068, 24.437], [-0.431, 7.26, 24.497], [1.445, 3.69, 18.492], [1.129, 1.3, 19.297], [-0.432, 8.697, 22.967], [8.784, 1.148, 19.42], [6.568, 3.454, 22.974], [8.162, 10.052, 20.363], [6.569, 7.262, 24.5], [3.069, 3.449, 22.971], [9.915, 3.622, 20.794], [6.544, 2.38, 19.108], [-0.43, 2.009, 24.496], [8.317, 6.114, 24.074], [4.82, 2.336, 22.685], [6.701, 6.136, 20.234], [6.346, 7.626, 18.955], [4.819, 6.113, 24.075], [8.318, 2.337, 22.683], [-0.433, 4.818, 24.442], [3.095, 8.861, 20.735], [2.931, 2.567, 19.363], [3.236, 3.784, 20.85], [1.318, 7.583, 22.682], [7.882, -0.085, 15.246], [6.568, 8.703, 22.971], [10.215, 3.401, 13.849], [2.731, 0.174, 16.321], [-0.158, 7.282, 16.744], [5.203, 10.022, 15.301], [3.147, 7.601, 16.841], [6.694, 5.576, 14.682], [3.349, 8.87, 15.047], [1.15, 5.849, 14.511], [-0.078, 1.09, 15.324], [8.071, 7.732, 15.038], [0.829, 10.344, 16.232], [1.482, 3.813, 11.723], [9.77, 3.055, 17.123], [6.477, 0.84, 20.414], [4.87, 9.011, 18.644], [4.798, 1.067, 16.618], [8.082, 3.694, 18.863], [8.282, 4.353, 13.535], [6.742, 9.202, 14.632], [8.15, 8.629, 18.889], [9.015, 5.483, 15.641], [2.944, 7.666, 18.606], [0.131, 5.182, 17.388], [1.235, 4.196, 13.518]]}, "run_times": ["melt and quench of 2 cells with the learned potential PET-MAD, 64 runs (168 atoms): 2,389 to 7,216 s each on 4 vCPUs (AMD EPYC, Intel Xeon).", "r²SCAN relaxation, 128 runs (168 atoms): 129 to 948 s each on 16 vCPUs (AMD EPYC, Intel Xeon).", "HSE06 single point, 4 runs (168 atoms): 418 to 875 s each on 16 vCPUs (AMD EPYC, Intel Xeon)."]}